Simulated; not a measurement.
{"formula": "Ag4TeS", "space_group": "C2/c", "property": "orbital make-up of the electronic states", "method": {"name": "r²SCAN, with Löwdin's projections of the states", "program": "our DFT code", "known_error": "In our tests on 61 crystals, our DFT code and VASP agreed within 0.05 eV on a centre and 1 point on a share nine times in ten, but another choice of orbitals often changes a share by 10 to 60% of itself, and typically moves a centre by 0.1 eV, or by 0.3 for an early metal's d and 0.7 for a metal's p."}, "notes": ["Our DFT code projects the states on free atoms' orbitals, made orthogonal by Löwdin's method, and our own script averages over energy, so counts and shares are approximate.", "A shell's centre is the mean energy of the middle 80% of its filled states, over all its element's atoms, and its marks are the means around their 10% and 90% points. Its count includes its share of the bonds, so a formally empty shell has one too.", "Energies are from the Fermi level, and states are counted down to −12 eV, or −17 for Te 5s, Te 5p and S 3p. A shell may have gaps between its marks, so its centre is a mean and needn't be a level. Weight in a distant band can pull a mark far out, and the centre too.", "Densities of states are of both spins, and are converged to about 5%, except beside narrow peaks and in dips. Those at the Fermi level are averaged over about 0.1 eV, so beside a steep edge they take in its tail.", "The rest of the states lies in shells that aren't named, such as most elements' outer s, or in no orbital, as between the atoms. Most metals' empty p shells aren't projected on, so their neighbours' counts and shares take in part of that weight.", "These states are calculated without spin–orbit coupling, which would split Te 5p.", "The remaining notes are on the crystal's structure and ground state.", "r²SCAN puts Cu's and Ag's filled d levels too high, so such a compound's gap is typically 0.6 to 1.1 eV too narrow, and can close."], "values": {"filled_shells": {"Ag 4d": {"electrons_per_atom": 9.9, "centre_eV": -4.45, "lower_mark_eV": -5.7, "upper_mark_eV": -3.1}, "Te 5s": {"electrons_per_atom": 1.9, "centre_eV": -11.88, "lower_mark_eV": -12.1, "upper_mark_eV": -7.3}, "Te 5p": {"electrons_per_atom": 4.8, "centre_eV": -3.28, "lower_mark_eV": -5.8, "upper_mark_eV": -0.9}, "S 3p": {"electrons_per_atom": 5.0, "centre_eV": -3.89, "lower_mark_eV": -6.4, "upper_mark_eV": -1.2}}, "states_at_the_fermi_level_per_eV_per_atom": 0.009, "mean_states_per_eV_per_atom_in_ranges_from_the_fermi_level": {"−1.5 to 0 eV": 0.36, "−0.3 to 0 eV": 0.023, "0 to 0.3 eV": 0.008, "0 to 1.5 eV": 0.13}, "shares_at_the_fermi_level_percent": {"Te 5p": 38, "S 3p": 24, "Ag 4d": 23, "Te 5s": 2, "the rest": 13}, "states_at_the_fermi_level_per_eV_per_atom_of_its_element": {"Ag 4d": 0.003, "Te 5s": 0.001, "Te 5p": 0.02, "S 3p": 0.013}}, "structure": {"cell": {"a": 14.257, "b": 6.935, "c": 6.099, "beta": 115.69}, "sites": [["Ag", "8f", 0.0938, 0.0633, 0.9941], ["Ag", "8f", 0.1637, 0.4902, 0.6485], ["Te", "4e", 0, 0.2877, 0.25], ["S", "4c", 0.25, 0.25, 0]], "relaxed_in": "r²SCAN", "starting_structure": "a calculated one from the Alexandria database"}, "ground_state": {"method": "r²SCAN", "program": "our DFT code", "energy_above_hull_meV_per_atom": 57, "magnetic_order": "none"}, "notes_on_the_results": {"notes": ["Within 1.5 eV of the Fermi level the density of states, per eV and atom and averaged over about 0.1 eV, is highest (0.67) at the lower end of that range. Within 1.5 eV of the Fermi level it is lowest (0.004) at +0.05 eV."]}, "run_times": {"this_property": ["Our DFT code, r²SCAN single point with density of states (12 atoms, 252 k-points, 1,452-point k-mesh for the density of states): 58 s on 16 vCPUs (AMD EPYC)."]}}